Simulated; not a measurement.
{"formula": "C10H7N3", "space_group": "P-1", "property": "effective masses", "method": {"name": "r²SCAN+rVV10 without spin–orbit coupling or phonons, as the bare bands' conductivity masses, averaged over each edge's carriers at 300 K", "program": "The DFT code and BoltzTraP2 26.3.1", "known_error": "We have no test on crystals of molecules or on bands as narrow as its electrons', whose masses depend strongly on the functional, and whose real carriers often hop as small polarons."}, "notes": ["A carrier's mass is the harmonic mean over directions.", "The distance to the next band is the least at one k-point, among the states within 0.1 eV of the edge.", "Coordinates of k are in the reciprocal axes of the conventional cell.", "The remaining notes are on the crystal's structure and ground state.", "In a crystal of molecules, the gap in r²SCAN+rVV10 was typically 35 to 45% narrower than by G₀W₀ in our tests."], "caution": "Some of these results are doubtful; see the notes after them.", "values": {"electron_mass_mₑ": 7.3, "electron_masses_by_direction_mₑ": {"at 13° from the normal to the ab plane": 3.3, "at 4° from the normal to the ac plane": 12, "at 5° from a": 47}, "electron_density_of_states_mass_mₑ": 13, "effective_density_of_conduction_states_at_300_K_per_cm3": 1.1e+21, "conduction_bottom_at": "near k = (0.4, −0.2, 0.19)", "distance_to_the_next_conduction_band_eV": 0.0, "hole_mass_mₑ": 2.3, "hole_masses_by_direction_mₑ": {"at 3° from a": 0.81, "at 15° from [1−1−1]": 25, "at 6° from [01−1]": 39}, "hole_density_of_states_mass_mₑ": 5.1, "effective_density_of_valence_states_at_300_K_per_cm3": 2.9e+20, "valence_top_at": "zone-boundary point k = (0.5, 0.5, 0)", "distance_to_the_next_valence_band_eV": 0.04}, "structure": {"cell": {"a": 6.698, "b": 7.092, "c": 9.845, "alpha": 70.93, "beta": 71.3, "gamma": 64.24}, "sites": [["C", "2i", 0.0263, 0.2217, 0.3638], ["C", "2i", 0.0705, 0.2299, 0.0711], ["C", "2i", 0.1255, 0.7893, 0.8246], ["C", "2i", 0.1462, 0.7936, 0.6803], ["C", "2i", 0.2192, 0.2389, 0.2645], ["C", "2i", 0.2452, 0.2446, 0.1157], ["C", "2i", 0.2764, 0.254, 0.8375], ["C", "2i", 0.3006, 0.2563, 0.6872], ["C", "2i", 0.3466, 0.6977, 0.2329], ["C", "2i", 0.4524, 0.273, 0.8791], ["H", "2i", 0.0073, 0.2205, 0.4775], ["H", "2i", 0.2554, 0.7975, 0.8634], ["H", "2i", 0.2286, 0.6935, 0.1805], ["H", "2i", 0.2954, 0.8092, 0.5991], ["H", "2i", 0.2607, 0.8283, 0.2915], ["H", "2i", 0.3513, 0.2492, 0.2992], ["H", "2i", 0.3985, 0.5494, 0.3159], ["N", "2i", 0.0911, 0.2334, 0.9293], ["N", "2i", 0.3264, 0.258, 0.565], ["N", "2i", 0.4346, 0.2652, 0.0175]], "relaxed_in": "r²SCAN+rVV10", "starting_structure": "a measured one from the Crystallography Open Database"}, "ground_state": {"method": "r²SCAN+rVV10", "program": "dft", "energy_above_hull_meV_per_atom": 245, "magnetic_order": "none"}, "notes_on_the_results": {"notes": ["HSE06 puts the conduction bottom at zone-boundary point k = (0, 0.5, 0), so the electrons' masses may differ from these.", "HSE06 puts the valence top at zone-boundary point k = (0, 0.5, 0), so the holes' masses may differ from these.", "The remaining notes are on the crystal's structure and ground state.", "Its volume ends 8% smaller than in the measured structure from which it began. The calculation leaves out thermal and zero-point expansion."]}, "run_times": {"this_property": ["r²SCAN+rVV10 single point with band energies, 6 runs (40 atoms, 36 k-points): from 6 s (bands at 1 k-point) to 24 s (bands at 320 k-points) on 16 vCPUs, summing to 1.8 min.", "BoltzTraP2, band interpolation and Boltzmann transport (40 atoms, 6 bands, 600 irreducible k-points): 7 s on 4 vCPUs (Intel Xeon).", "Together these used 29 vCPU-minutes."]}}